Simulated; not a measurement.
{"formula": "BaMgIr", "space_group": "P4/nmm", "property": "optical response and colour of a metal", "method": {"name": "r²SCAN", "program": "dft", "known_error": "In our tests on 21 metals, its reflectance near 633 nm missed the measured one by 4 percentage points in the median, but by 19 to 28 in copper, TiN and AuAl₂, and in an earlier test by 38 in VN."}, "notes": ["The spectrum is that of independent particles, without local fields or spin–orbit coupling. The free electrons' damping isn't calculated, but taken as 0.1 eV. The transitions between bands are smeared by 0.1 eV, and their lifetimes, which would smooth peaks and dips, are left out.", "A reflectance is a flat surface's at normal incidence, and the colour is that of its mirror reflection in daylight. They and ε are means over polarisations. The film is free-standing and has that mean ε, and the sunlight is AM1.5G. The sphere is far smaller than the wavelength, and a value for a range is a mean over photon energy.", "The lowest plasmon is taken as the first energy at which ε₁ rises through zero with an ε₂ under 2, or under 5 if that zero is sharp. The strongest peak of energy loss can lie far higher. Over 8 eV ε₁ often grazes zero, so the plasmon can be many eV wide, and another zero could have counted. Its energy hasn't been tested against measurement."], "values": {"unscreened_plasma_energy_of_free_electrons_eV": 4.07, "least_unscreened_plasma_energy_over_polarisations_eV": 2.82, "polarisation_of_plasmon_and_onset": "across c", "lowest_plasmon_eV": 8.45, "interband_onset_eV": null, "reflectance_percent": {"450 nm": 50, "550 nm": 52, "633 nm": 50, "650 nm": 49}, "permittivity_at_633_nm": {"ε1": 4.3, "ε2": 20}, "interband_ε2": {"0.5 eV": 19, "0.75 eV": 5.4, "1 eV": 9.1, "1.25 eV": 17, "1.5 eV": 20, "2 eV": 20, "3 eV": 12, "5 eV": 3.2}, "colour_CIELAB": {"L*": 77, "a*": -1, "b*": 2, "C*": 2}, "sunlight_absorbed_by_an_opaque_piece_percent": 48, "daylight_through_a_10_nm_film_percent": 25, "width_of_hyperbolic_range_eV": 0.1, "absorption_of_a_small_sphere_in_water_um2_per_um3": {"400 to 700 nm": 17, "700 to 1350 nm": 6.5}, "mean_interband_ε2_from_800_to_2500_nm": 13}, "structure": {"origin_choice": 2, "cell": {"a": 4.304, "c": 8.21}, "sites": [["Ba", "2c", 0.25, 0.25, 0.3356], ["Mg", "2a", 0.75, 0.25, 0], ["Ir", "2c", 0.25, 0.25, 0.7973]], "relaxed_in": "r²SCAN", "starting_structure": "a calculated one from the Alexandria database"}, "ground_state": {"method": "r²SCAN", "program": "dft", "energy_above_hull_meV_per_atom": 61, "magnetic_order": "none"}, "notes_on_the_results": {"notes": ["The free electrons' plasma energy is 4.07 eV (4.6 across c and 2.8 along c). The plasmon is given for light polarised across c, where the crystal conducts best. That polarisation's ε₁ first rises through zero at 1.00 eV, but with an ε₂ of 8.8 that is too damped to count as a plasmon. The lowest zero that is sharp, or has little loss, is the plasmon at 8.45 eV.", "Up to 8 eV, the mean ε₂ of the transitions between bands has local peaks of 20 at 1.5 eV and 2.9 at 6.8 eV. For light polarised across c, the ε₂ of the transitions between bands is already over 1 at 0.3 eV, the lowest energy that is looked at, so no onset is given. A clear window, in which it stays under 1 just above the plasmon, is looked for only where the plasmon lies under 5 eV.", "Between 0.5 and 5 eV, a small sphere of it in water absorbs with its most prominent peak at 0.95 eV, where its cross-section for each volume is 9.4 μm² per μm³ and ε is −3.9 + 7.9i for the polarisation that absorbs most. By 5 eV that cross-section has risen further, to 156. The sphere's plasmon needs ε₁ near −3.5 and a small ε₂.", "From 0.80 eV to 0.90 eV the crystal is hyperbolic: ε₁ is negative for one polarisation and positive for another, and in both larger in size than ε₂. The loss matters least at 0.88 eV, where ε is −10 + 7.5i across c and 14 + 11i along c. Its lower end is set by the positive ε₁, and just beyond it ε is 8.9 + 9.1i along c. Its upper end is set by the negative ε₁, and just beyond it ε is −7.3 + 7.6i across c."]}, "run_times": {"this_property": ["r²SCAN single point with independent-particle optics (6 atoms, 384 k-points, 192-point k-mesh for the optics, 101 bands, k·p interpolation between the k-points): 40 s on 4 vCPUs (Intel Xeon)."]}}